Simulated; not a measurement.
{"formula": "NaUO2Br2", "space_group": "Amm2", "property": "relaxed structure and formation energy", "method": {"name": "r²SCAN+U (U = 1 eV on uranium)", "program": "dft", "known_error": "On oxides and halides of Ce and uranium in our tests, it missed measured formation enthalpies by 0.04 eV per atom on average."}, "notes": ["A learned potential took the relaxation's first steps, and DFT finished it. No distortion of lower symmetry was looked for, except any that an order of spins or orbitals brings, so the crystal may be unstable against one.", "The values with spin–orbit coupling rest on a further run, with no atom moved and the spins started along c. All the others leave it out.", "The hull is built from a list of measured and predicted phases of these elements, in the same method. Most of those were relaxed by a learned potential and then loosely by DFT, which in a few left the potential's cell as it was.", "The energies of the metals with a U, and of O₂, F₂ and Cl₂, each have a shift that is fitted to measured formation enthalpies.", "A label such as O1 counts that element's sites, in the structure's order.", "Our list of phases has no other structure of this formula, so none was compared.", "The moments on uranium are the spins alone, without the orbital moment, which opposes the spin and is usually as large or larger. The real moments on uranium, and their order, may be quite different, or they may vanish.", "Uranium has no stable isotope, so this crystal is radioactive.", "Its gap is called direct or indirect in the zone of the magnetic cell, which is twice as large as the crystal's primitive cell and folds its bands.", "The formation energy isn't corrected for spin–orbit coupling.", "In our tests on UO₂, CeO₂ and CeF₃, the gap in r²SCAN+U was about 1 to 3 eV too narrow (against the measured gaps in Chen and Kaltsoyannis, J. Phys. Chem. C 126, 11426, 2022; Lukens et al., Chemical Science, 2023; and Itoh et al., Journal of Luminescence, 2009).", "With spin–orbit coupling a gap in r²SCAN+U is usually too narrow, so it needn't be nearer the real one than the gap without.", "r²SCAN+U can choose the wrong magnetic order, or give one to a crystal that really has none."], "caution": "Some of these results are doubtful; see the notes after them.", "structure": {"cell": {"a": 4.13, "b": 4.141, "c": 17.986}, "sites": [["Na", "2a", 0, 0, 0], ["U", "2b", 0.5, 0, 0.2733], ["O", "2a", 0, 0, 0.2768], ["O", "2b", 0.5, 0, 0.7774], ["Br", "2b", 0.5, 0, 0.1154], ["Br", "2b", 0.5, 0, 0.4368]], "relaxed_in": "r²SCAN+U (U = 1 eV on uranium)", "before_relaxation": {"source": "a calculated one, made by putting other elements into a structure from the Materials Project or the Crystallography Open Database and relaxing it with the learned potential PET-OMat", "space_group": "Amm2", "cell": {"a": 4.149, "b": 4.163, "c": 18.115}, "sites": [["Na", "2a", 0, 0, 0], ["U", "2b", 0.5, 0, 0.2727], ["O", "2a", 0, 0, 0.2754], ["O", "2b", 0.5, 0, 0.7764], ["Br", "2b", 0.5, 0, 0.1154], ["Br", "2b", 0.5, 0, 0.4358]]}}, "values": {"formation_energy_eV_per_atom": -2.493, "energy_above_hull_meV_per_atom": 43, "band_gap_eV": 2.22, "gap_is_direct": true, "least_direct_gap_eV": 2.22, "density_g_per_cm3": 4.89, "volume_Å3_per_atom": 25.63, "magnetic_order": "antiferromagnetic", "kind_of_order_is_decided_in_this_method": true, "net_moment_μB_per_formula_unit": 0.0, "band_gap_with_spin_orbit_eV": 1.91, "dimensions_of_bonding": 3, "is_polar": true, "nearest_neighbours_Å": {"U–O": 2.07, "U–Br": 2.84, "Na–Br": 2.93}, "neighbours": {"Na": "6 Br (2 at 2.93 and 4 at 3.14 Å) [NaBr₆ trigonal prism]", "U": "4 O at 2.07 Å and 2 Br at 2.84 and 2.94 Å [UO₄Br₂ octahedron]", "O1": "2 U at 2.07 Å (177° apart)", "O2": "2 U at 2.07 Å (176° apart)", "Br1": "1 U at 2.84 Å and 2 Na at 2.93 Å", "Br2": "1 U at 2.94 Å and 4 Na at 3.14 Å"}, "lowest_mixture_of_other_formulas": [{"formula": "UO2Br", "space_group": "Cmcm", "share_of_atoms": 0.667, "formation_energy_eV_per_atom": -2.9, "structure_is_from": "the Materials Project"}, {"formula": "NaBr", "space_group": "Fm-3m", "share_of_atoms": 0.333, "formation_energy_eV_per_atom": -1.807, "structure_is_from": "the Materials Project"}], "energy_above_that_mixture_meV_per_atom": 43}, "notes_on_the_results": {"notes": ["Through its 6 Br, Na shares faces with 2 Na, edges with 2 Na, and corners with 4 Na (Na–Br–Na 138°) and 6 U. Through its 4 O and 2 Br, U shares corners with 6 Na and 4 U (U–O–U 176 to 177°).", "The formation energy is relative to bcc Na, uranium's fitted energy, O₂'s fitted energy and solid Br₂.", "Occupations of the f shells' natural orbitals, out of 1 for each spin, with U = 1 eV on uranium: U, majority 1.00, 0.28 × 2, 0.14, 0.10, 0.07 × 2 and minority 0.20 × 2, 0.11, 0.09, 0.07, 0.06, 0.00. These 5f orbitals are found without spin–orbit coupling, which would mix them, so the real states are combinations of them.", "The electrons with a U may settle in several states, and this is the lowest that a search found in this cell."]}, "run_times": {"relaxation_and_ground_state": ["r²SCAN+U single point, 16 runs: from 18 s (6 atoms, 48 k-points, light settings) to 2.0 min (6 atoms, 384 k-points, spin-polarised) on 4 vCPUs (Intel Xeon), summing to 11 min.", "r²SCAN+U single point (12 atoms, 192 k-points, spin-polarised): 96 s on 16 vCPUs (Intel Xeon).", "r²SCAN+U search for the lowest filling of the orbitals, 2 runs (spin-polarised, light settings): 22 s (12 atoms, 12 k-points) and 23 s (6 atoms, 20 k-points) on 4 vCPUs (Intel Xeon).", "r²SCAN+U relaxation (6 atoms, 64 k-points, spin-polarised, 5 steps): 79 s on 4 vCPUs (Intel Xeon).", "r²SCAN+U single point with band energies, 2 runs (12 atoms, 192 k-points, spin-polarised): 87 s (bands at 18 k-points) and 2.2 min (bands at 77 k-points) on 16 vCPUs (Intel Xeon).", "r²SCAN+U single point with band energies (12 atoms, 24 k-points, bands at 12 k-points, spin-polarised): 1.9 min on 4 vCPUs (Intel Xeon).", "r²SCAN+U+SOC single point with band energies, 2 runs (12 atoms, 24 k-points): 1.9 min (bands at 12 k-points) and 4.6 min (with a search for the band edges over many further k-points) on 16 vCPUs.", "Together these used 4.2 vCPU-hours."]}}